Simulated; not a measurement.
{"formula": "Ba2Pt6SnSb", "space_group": "C2/m", "property": "plasma frequency and Fermi velocity", "method": {"name": "r²SCAN", "program": "The DFT code and BoltzTraP2 26.3.1", "known_error": "In our tests on 28 metals, its plasma frequencies missed the measured ones by 13% in the median and were mostly too high, most of all in the magnets Fe and FeSn, at 1.7 and 2.6 times the measured."}, "notes": ["BoltzTraP2 interpolated the bands from 1721 irreducible k-points. The sums over the Fermi surface are at 300 K, without spin–orbit coupling. The plasma frequency is Drude's, unscreened. All electrons are taken to have one mean free path λ, which isn't calculated. Correlations that make electrons heavier are left out."], "values": {"plasma_frequency_eV": 3.13, "rms_fermi_velocity_1e5_m_per_s": 5.0, "resistivity_times_mean_free_path_1e-16_ohm_m2": 27.1, "lowest_plasma_frequency_eV": 2.33, "highest_plasma_frequency_eV": 3.51, "resistivity_times_mean_free_path_along_best_axis_1e-16_ohm_m2": 22.3, "resistivity_times_mean_free_path_along_worst_axis_1e-16_ohm_m2": 45.9}, "structure": {"cell": {"a": 13.009, "b": 5.677, "c": 8.837, "beta": 132.48}, "sites": [["Ba", "4i", 0.251, 0, 0.8043], ["Pt", "4i", 0.2489, 0, 0.3829], ["Pt", "8j", 0.0333, 0.2469, 0.2859], ["Sn", "2a", 0, 0, 0], ["Sb", "2d", 0, 0.5, 0.5]], "relaxed_in": "r²SCAN", "starting_structure": "a calculated one from the Alexandria database"}, "ground_state": {"method": "r²SCAN", "program": "dft", "energy_above_hull_meV_per_atom": 38, "magnetic_order": "none"}, "notes_on_the_results": {"notes": ["The plasma frequency is 3.51 eV along b, 3.42 at 10° from a and 2.33 at 10° from the normal to the ab plane, with a root mean square of 3.13. On their own k-mesh, these sums have 0.36 states per eV and atom at the Fermi level.", "The resistivity times λ is 22.3 × 10⁻¹⁶ Ω m² along b, 22.7 at 4° from a and 45.9 at 4° from the normal to the ab plane, with a harmonic mean of 27.1."]}, "run_times": {"this_property": ["r²SCAN single point with band energies, 8 runs (10 atoms, 180 k-points): from 12 s (bands at 95 k-points) to 32 s (bands at 694 k-points) on 16 vCPUs (AMD EPYC), summing to 3.1 min.", "BoltzTraP2, band interpolation and Boltzmann transport, 4 runs (10 atoms, 4 bands): from 4 s (95 irreducible k-points) to 15 s (1,721 irreducible k-points) on 4 vCPUs (AMD EPYC), summing to 27 s.", "Together these used 52 vCPU-minutes."]}}